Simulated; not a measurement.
{"formula": "MoTe2", "space_group": "P-6m2", "property": "second-order optical susceptibility", "method": {"name": "r²SCAN perturbation theory to third order, for the electrons at low frequency with the ions held, on the structure from r²SCAN+rVV10", "program": "The DFT code, with our own scripts for the figures over directions", "known_error": "In our tests on CdTe, ZnGeP₂, GaAs and ZnO, whose gaps in r²SCAN are under 1.5 eV, the largest entries were 1.2, 1.2, 1.35 and 3.2 times those measured with infrared light (ZnO's by Zu et al., arXiv:2304.14532), and a smaller entry was far rougher."}, "notes": ["The response has local fields but no excitons, and keeps r²SCAN's own gap, which is about 1.1 eV on its k-mesh, though a mesh can miss the band edges.", "d is half of χ⁽²⁾, in Voigt's notation with x along a and z along c. Symmetry, and Kleinman's at low frequency, gives the entries that aren't listed, and all change sign in the inverted crystal.", "A powder's d is Kurtz and Perry's root mean square over orientations, which ignores phase matching. The largest d is a size, without its sign.", "A direction in square brackets is a lattice vector's.", "The values leave out spin–orbit coupling.", "The remaining notes are on the crystal's structure and ground state.", "Without spin–orbit coupling, a narrow gap in r²SCAN+rVV10 of a compound of Sb, Te, Hg or Tl can be too wide as well as too narrow."], "caution": "The crystal's structure or ground state is in some doubt; see the notes after the results.", "structure": {"cell": {"a": 3.54, "c": 22.015}, "sites": [["Mo", "1a", 0, 0, 0], ["Mo", "2h", "1/3", "2/3", 0.3222], ["Te", "2g", 0, 0, 0.2406], ["Te", "2g", 0, 0, 0.4037], ["Te", "2h", "1/3", "2/3", 0.0815]], "relaxed_in": "r²SCAN+rVV10", "starting_structure": "a calculated one from the Alexandria database"}, "values": {"powder_d_pm_per_V": 4.69, "largest_d_with_pump_and_harmonic_polarised_alike_pm_per_V": 6.8, "light_polarised_for_that_d": "along [1 −1 0]", "d_pm_per_V": {"d22": -6.8}, "refractive_indices_for_light_polarised": {"across c": 4.256, "along c": 2.653}, "miller_ratio_pm_per_V": 0.002}, "measured": ["Measured on MoTe2 (2H, P63/mmc): refractive index 4.84 (at 1550 nm, in the basal plane, spectroscopic ellipsometry).", "Measured on MoTe2 (2H, P63/mmc): refractive index 3.3 (at 1550 nm, along c, spectroscopic ellipsometry)."], "ground_state": {"method": "r²SCAN+rVV10", "program": "dft", "energy_above_hull_meV_per_atom": 11, "magnetic_order": "none"}, "notes_on_the_results": {"notes": ["Miller's ratio is the powder's d over the cube of the mean linear susceptibility. The run bounds its own numerical error at 0.08 pm/V in an entry of d.", "The remaining notes are on the crystal's structure and ground state.", "In a separate calculation of its elastic constants at 0 K, a strain lowered the structure's energy, so it came out mechanically unstable. These values are for it undistorted.", "The crystal lies 11 meV per atom above another structure of this formula, a measured one (COD 9009147) in space group P6_3/mmc."]}, "run_times": {"this_property": ["r²SCAN DFPT Raman tensors and χ⁽²⁾ with their ground state (9 atoms, 49 k-points, 338-point k-mesh for the density and further k-points of its own for the field's response): 3.5 min on 16 vCPUs (AMD EPYC)."]}}